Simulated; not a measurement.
{"material": "HfN", "space_group": "Fm-3m (225)", "method": "Plane-wave PAW DFT in our DFT code, on a perfect, fully ordered crystal, which may really be disordered, or stable only at another pressure or temperature. The main method, r²SCAN, relaxed it at 0 K within its space group, and searched its primitive cell for a lower electronic or magnetic state. Its Fermi surface is in r²SCAN, PBEsol, LAK (the meta-GGA of Lebeda, Aschebrock and Kümmel), HSE06 and r²SCAN with spin–orbit coupling, all from that structure and any moments, with no further search. Spin–orbit coupling is left out unless it's named. The interpolated bands were cut into sheets at a row of energies, for a thermal mean at 295 K, and Chambers's formula was summed over the electrons' semiclassical orbits on them, without magnetic breakdown. Except in any section on phonons, the scattering isn't calculated. Every state is assumed to have either the same mean free path λ or the same relaxation time, whose size then cancels from the weak-field Hall coefficient.", "definitions": "The Hall tensor R is that of E = (R B) × J, and is negative for electrons. Its mean is a third of its trace. The Hall density is 1/|eR|, from that mean, and counts the carriers only for a single round pocket. ρλ is the resistivity times an equal path, and its mean is that of the mean conductivity. The Hall mobility is the size of the mean R over the mean resistivity, so in an anisotropic metal it mixes directions. It's left out where the anisotropy is extreme, or puts it above the mobility for every choice of axes. The ballistic conductance is per area of the named plane. x lies along a, y in the plane of a and b, and z at right angles to both.", "tests": "Our tests, as shares of a Hall tensor's largest component (or of 0.5e-10 m³/C, if that is more), for assumed scattering: in the main method, finer meshes and sheets moved about 4,000 metals' tensors at 0 K by a median 0.3%, about one in 100 by over 10%, and the worst by 56%. Our own sum over the triangles stands in for the orbits where the usual sheets failed, where ρλ differs over tenfold between directions, or where the tensors at 0 and 295 K lie very far apart. In PBEsol, VASP with BoltzTraP2 repeated 131 cells of up to 8 atoms within a median 2.5% for equal paths and 5% for equal times, though a tenth were over about 20% off, and the worst 73%. The finer settings moved the mean transverse magnetoresistance at 100 T nm by a median 0.3% of itself and up to 20%, where it's over 0.001%. HSE06's k-mesh is twice as coarse as the others', and neither it nor the phonons' meshes were tested.", "lab_check": "Our Hall coefficients missed their lab check, which was fixed beforehand for equal paths. In 15 nonmagnetic compounds at room temperature, two of them silicides and none an aluminide, the main method's differed from the measured ones by a median 59%, with one sign wrong, and 5 of 14 elements' signs were wrong too. For equal times the compounds' differed by 57%, with no sign wrong. With the phonons' own scattering they differed by 39%, with no sign wrong, in the 14 that gave a value. Most of the measurements are of films or were read off figures, and three doubtful ones were left out. Other studies of three of our worst misses, which we looked for only afterwards, differ from those used by up to tenfold and lie nearer to ours, so these figures may overstate our errors up to twofold.", "series": ["Crystals in Fm-3m with 1 N and 1 X in the primitive cell: Hall coefficients"], "with_the_phonons'_scattering": {"method": "The linearised Boltzmann equation was solved at 295 K, at each functional's own 0 K lattice and without spin–orbit coupling, with harmonic phonons and their couplings from density-functional perturbation theory. It leaves out thermal expansion, anharmonicity, defects and all other scattering. The mean free path is ρλ over the resistivity, averaged over three axes.", "doubts": ["Some of these results are doubtful; see the notes after them."], "by_method": {"r²SCAN": {"Hall_coefficient_1e-10_m3_C": -1.34, "resistivity_uohm_cm": 15.3, "mean_free_path_nm": 4.29, "Hall_mobility_cm2_V_s": 8.8, "cell_lengths_A": [4.525, 4.525, 4.525]}, "PBEsol": {"Hall_coefficient_1e-10_m3_C": -1.31, "resistivity_uohm_cm": 10.7, "mean_free_path_nm": 6.03, "Hall_mobility_cm2_V_s": 12.0, "cell_lengths_A": [4.502, 4.502, 4.502]}, "RPBE": {"Hall_coefficient_1e-10_m3_C": -1.37, "resistivity_uohm_cm": 14.0, "mean_free_path_nm": 4.81, "Hall_mobility_cm2_V_s": 9.8, "cell_lengths_A": [4.575, 4.575, 4.575]}}, "the_resistivity's_lab_check": "This method missed its lab check. At room temperature the main method differed from the measured phonon-limited resistivities of 10 compounds by a factor of 1.6 on average (7 too low). Studies of one compound can differ by 70%. It differed from 16 less certain values, most of which include defects' resistance, by a factor of 1.9 on average (15 too low).", "notes_on_the_results": {"doubts": ["In RPBE the program warned that its phonons hadn't converged with their meshes."]}}, "Hall_coefficient_at_295_K_for_assumed_scattering_1e-10_m3_C": {"r²SCAN": {"equal_mean_free_paths": -1.18, "equal_relaxation_times": -1.22}, "PBEsol": {"equal_mean_free_paths": -1.19, "equal_relaxation_times": -1.21}, "LAK": {"equal_mean_free_paths": -1.18, "equal_relaxation_times": -1.23}, "HSE06": {"equal_mean_free_paths": -1.18, "equal_relaxation_times": -1.23}, "r²SCAN with spin–orbit coupling": {"equal_mean_free_paths": -1.12, "equal_relaxation_times": -1.2}}, "its_mean_for_equal_paths": {"sign": "All 5 methods with a value have it negative, though they share that assumption.", "range_across_methods_1e-10_m3_C": 0.07, "as_percent_of_their_mean_size": 6.0}, "from_that_mean": {"r²SCAN": {"sign": "as of electrons", "Hall_density_1e22_per_cm3": 5.29, "Hall_density_per_atom": 0.613, "Hall_mobility_for_each_nm_of_path_cm2_V_s": 1.79}, "PBEsol": {"sign": "as of electrons", "Hall_density_1e22_per_cm3": 5.25, "Hall_density_per_atom": 0.609, "Hall_mobility_for_each_nm_of_path_cm2_V_s": 1.81}, "LAK": {"sign": "as of electrons", "Hall_density_1e22_per_cm3": 5.31, "Hall_density_per_atom": 0.615, "Hall_mobility_for_each_nm_of_path_cm2_V_s": 1.78}, "HSE06": {"sign": "as of electrons", "Hall_density_1e22_per_cm3": 5.29, "Hall_density_per_atom": 0.613, "Hall_mobility_for_each_nm_of_path_cm2_V_s": 1.78}, "r²SCAN with spin–orbit coupling": {"sign": "as of electrons", "Hall_density_1e22_per_cm3": 5.57, "Hall_density_per_atom": 0.645, "Hall_mobility_for_each_nm_of_path_cm2_V_s": 1.66}}, "by_band_in_r²SCAN_for_equal_paths": {"about": "The bands near the Fermi level, upwards in energy, but for those with next to no part. Two that a screw axis sticks together on a face of the zone count as one.", "bands": [{"percent_of_the_conductivity": 92.8, "part_of_the_mean_Hall_coefficient_1e-10_m3_C": -0.841}, {"percent_of_the_conductivity": 5.0, "part_of_the_mean_Hall_coefficient_1e-10_m3_C": -0.216}, {"percent_of_the_conductivity": 2.2, "part_of_the_mean_Hall_coefficient_1e-10_m3_C": -0.122}]}, "magnetoresistance": {"about": "The rise of the resistivity in a field, in % and to no finer than 0.001, for equal paths. It depends only on the field times the path. A mean is over fields and currents along x, y and z. These values have no lab check.", "transverse_mean": {"r²SCAN": {"100 T nm": 0.51, "1000 T nm": 8.4}, "PBEsol": {"100 T nm": 0.55, "1000 T nm": 8.7}, "LAK": {"100 T nm": 0.47, "1000 T nm": 8.2}, "HSE06": {"100 T nm": 0.48, "1000 T nm": 8.1}, "r²SCAN with spin–orbit coupling": {"100 T nm": 0.36, "1000 T nm": 7.8}}, "longitudinal_mean": {"r²SCAN": {"100 T nm": 0.29, "1000 T nm": 2.8}, "PBEsol": {"100 T nm": 0.3, "1000 T nm": 2.9}, "LAK": {"100 T nm": 0.27, "1000 T nm": 2.7}, "HSE06": {"100 T nm": 0.28, "1000 T nm": 2.7}, "r²SCAN with spin–orbit coupling": {"100 T nm": 0.13, "1000 T nm": 1.7}}}, "Fermi_surface": {"r²SCAN": {"rho_lambda_1e-16_ohm_m2": 6.58, "mean_speed_1e5_m_s": 11.7, "ballistic_conductance_1e15_S_m2": {"(001)": 1.07, "(110)": 1.16, "(111)": 1.19}}, "PBEsol": {"rho_lambda_1e-16_ohm_m2": 6.55, "mean_speed_1e5_m_s": 11.3, "ballistic_conductance_1e15_S_m2": {"(001)": 1.07, "(110)": 1.16, "(111)": 1.2}}, "LAK": {"rho_lambda_1e-16_ohm_m2": 6.62, "mean_speed_1e5_m_s": 11.8, "ballistic_conductance_1e15_S_m2": {"(001)": 1.06, "(110)": 1.15, "(111)": 1.18}}, "HSE06": {"rho_lambda_1e-16_ohm_m2": 6.62, "mean_speed_1e5_m_s": 13.1, "ballistic_conductance_1e15_S_m2": {"(001)": 1.07, "(110)": 1.15, "(111)": 1.18}}, "r²SCAN with spin–orbit coupling": {"rho_lambda_1e-16_ohm_m2": 6.76, "mean_speed_1e5_m_s": 11.7, "ballistic_conductance_1e15_S_m2": {"(001)": 1.03, "(110)": 1.12, "(111)": 1.16}}}, "at_0_K": {"Hall_coefficient_1e-10_m3_C": {"r²SCAN": {"equal_mean_free_paths": -1.18, "equal_relaxation_times": -1.22}}, "largest_change_of_a_component_with_finer_meshes_and_sheets_in_r²SCAN": {"equal_mean_free_paths": {"1e-10_m3_C": 0.0, "percent_of_the_largest_component": 0.0}, "equal_relaxation_times": {"1e-10_m3_C": 0.001, "percent_of_the_largest_component": 0.0}}}, "copper_calculated_likewise": {"Hall_coefficient_at_295_K_1e-10_m3_C": {"with_the_phonons'_scattering": {"r²SCAN": -0.399, "PBEsol": -0.389, "RPBE": -0.477}, "equal_mean_free_paths": {"r²SCAN": -0.357, "PBEsol": -0.358, "LAK": -0.35, "HSE06": -0.375}, "equal_relaxation_times": {"r²SCAN": -0.452, "PBEsol": -0.453, "LAK": -0.444, "HSE06": -0.472}}, "transverse_magnetoresistance_at_100_T_nm_percent": {"r²SCAN": 0.027, "PBEsol": 0.027, "LAK": 0.027, "HSE06": 0.028}}, "structure_in_r²SCAN": {"conventional_cell": {"lengths_A": [4.5253, 4.5253, 4.5253], "angles_deg": [90.0, 90.0, 90.0]}, "primitive_vectors_A": [[0.0, 2.2627, 2.2627], [2.2627, 0.0, 2.2627], [2.2627, 2.2627, 0.0]], "fractional_sites": [["Hf", 0.0, 0.0, 0.0], ["N", 0.5, 0.5, 0.5]]}, "run_times": ["r²SCAN relaxation of the crystal, with a search for lower electronic states, in our DFT code (2 atoms): 30 s on 16 vCPUs (AMD EPYC).", "r²SCAN Fermi sheets at 295 K, with their orbits in a magnetic field, in our DFT code (2 atoms): 92 s on 16 vCPUs (AMD EPYC).", "r²SCAN Fermi sheets at 0 K, with their orbits in a magnetic field, in our DFT code, 2 runs (2 atoms): 9 to 26 s each on 16 vCPUs (AMD EPYC).", "PBEsol Fermi sheets at 295 K, with their orbits in a magnetic field, in our DFT code (2 atoms): 126 s on 16 vCPUs (Intel Xeon).", "LAK Fermi sheets at 295 K, with their orbits in a magnetic field, in our DFT code (2 atoms): 103 s on 16 vCPUs (Intel Xeon).", "HSE06 Fermi sheets at 295 K, with their orbits in a magnetic field, in our DFT code (2 atoms): 77 s on 16 vCPUs (AMD EPYC).", "r²SCAN with spin–orbit coupling Fermi sheets at 295 K, with their orbits in a magnetic field, in our DFT code (2 atoms): 76 s on 16 vCPUs (AMD EPYC).", "r²SCAN phonons and their Hall coefficient, in our DFT code (2 atoms): 971 s on 32 vCPUs (Intel Xeon).", "PBEsol relaxation of the crystal, with a search for lower electronic states, in our DFT code (2 atoms): 11 s on 32 vCPUs (AMD EPYC).", "PBEsol phonons and their Hall coefficient, in our DFT code (2 atoms): 298 s on 32 vCPUs (AMD EPYC).", "RPBE relaxation of the crystal, with a search for lower electronic states, in our DFT code (2 atoms): 20 s on 32 vCPUs (AMD EPYC).", "RPBE phonons and their Hall coefficient, in our DFT code (2 atoms): 125 s on 32 vCPUs (AMD EPYC)."]}